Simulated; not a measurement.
{"material": "amorphous Si₈₁Al₁₂Y₇ oxynitride with 66% N", "nominal_atomic_percent": {"Al": 4.93, "N": 38.87, "O": 20.02, "Si": 33.3, "Y": 2.88}, "how_its_cells_were_made": "The learned potential PET-MAD-S 1.6 cooled 6 melts of about 101 atoms (starting temperature 3700 to 4100 K) at 82 to 90 K/ps, with its pressure corrected to DFT's, to 45% of their starting temperature, and then to 300 K in a few ps. VASP, in r²SCAN+rVV10 without spin, then relaxed each glass's atoms and volume at 0 K. Springs kept the hot anions from pairing. So fast a quench leaves more disorder than a real glass has, and the composition may really crystallise or unmix.", "cells": 6, "density": {"method": "The volume that VASP's r²SCAN+rVV10 gave after the learned potential's quench.", "known_error": "It was 4% from the measured density (root mean square) in 45 oxide glasses and dense films.", "g_per_cm3": 3.09}, "thermal_conductivity": {"method": "Calculated by the harmonic theory of Allen and Feldman, in r²SCAN+rVV10 without spin, by our plane-wave PAW DFT code. That relaxed each cell's atoms again at its volume, to 0.003 eV/Å, and found its force constants by perturbation theory, at 500 eV and Γ. They were interpolated to 4×4×4 wavevectors, with the long-ranged forces of the Born charges. A mode's diffusivity sums its couplings to the others by the heat flux, and we gave that sum's delta function a Gaussian's standard deviation of 1.6 to 1.7 meV, which is four spacings of the lower half of the modes. The modes have Bose–Einstein statistics, and the structure is frozen at every temperature. Anharmonicity, the long free paths of sound waves, any electrons' heat and a film's interfaces are left out.", "known_error": "It usually reads low, and it failed its check on films. For about 55 bulk oxide glasses at room temperature, it gave a median 0.8 of the measured value, and 0.65 to 1.1 for eight in ten. About a quarter of those were measured as diffusivities, which we multiplied by our own heat capacities. For 19 oxide and nitride films the median was 0.8 too, but that range was 0.5 to 1.6, and it predicted the changes between one laboratory's films no better than assuming none. In–Zn and In–Ga–Zn oxides read 0.45 to 0.75, and no oxide of Hf or Zr could be checked. Other temperatures are nearly unchecked, and the cold values can be much lower still, as Si₃N₄'s was at 100 K.", "numerical_tests": "In tests on three to fourteen oxide cells each, other k-points, a higher cutoff or HSE06 moved the value at 300 K by under 2%. Twice the atoms moved Al₂O₃'s by 2%, and SiO₂'s by −1 ± 8%. VASP's force constants, with our own sum, agreed within 3% in two cells.", "cautions": ["Some of these results are doubtful; see the notes after them."], "at_300_k_w_per_m_k": 1.15, "its_standard_error_over_the_cells": 0.02, "by_cell_at_300_k_w_per_m_k": {"1": 1.19, "2": 1.06, "3": 1.22, "4": 1.18, "5": 1.12, "6": 1.12}, "thermal_diffusivity_at_300_k_mm2_per_s": 0.562, "by_temperature_w_per_m_k": {"100 K": 0.438, "150 K": 0.697, "200 K": 0.893, "250 K": 1.04, "300 K": 1.15, "400 K": 1.3, "500 K": 1.39, "600 K": 1.45}, "notes_on_the_results": {"cautions": ["In cells 1, 3, 4 and 6, halving or doubling the Gaussian changes the value at 100 K by 10 to 12%."]}}, "minimum_thermal_conductivity": {"method": "Cahill and Pohl's formula, for comparison, with the speeds of sound from Voigt's averages of VASP's r²SCAN+rVV10 elastic constants. For those a learned potential proposed how the ions follow a strain.", "known_error": "For about 75 oxides and nitrides, the value at 300 K was a median 1.0 times the measured one, and 0.7 to 1.6 for eight in ten. Such cells' Young's moduli average about a fifth under the measured ones, so the speeds are probably a tenth low.", "longitudinal_and_transverse_speeds_km_per_s": [8.55, 4.85], "at_300_k_w_per_m_k": 1.4, "at_high_temperature_w_per_m_k": 2.0}, "thermodynamics": {"method": "Our harmonic sums over the same r²SCAN+rVV10 modes of our DFT code, at constant volume.", "known_error": "They weren't checked against measurements. They leave out anharmonicity, expansion, the glass transition and the configurational entropy.", "heat_capacity_j_per_g_k": {"100 K": 0.185, "150 K": 0.328, "200 K": 0.457, "250 K": 0.568, "300 K": 0.662, "400 K": 0.801, "500 K": 0.893, "600 K": 0.954}, "vibrational_entropy_at_300_k_j_per_k_and_mole_of_atoms": 11.7, "zero_point_energy_mev_per_atom": 105.0}, "vibrations": {"method": "Our sums over the same harmonic r²SCAN+rVV10 modes and Allen–Feldman diffusivities of our DFT code, with the cells pooled. A participation ratio is 1 where all atoms share a mode's energy equally.", "known_error": "They weren't checked against measurements. In four cells of various glasses, VASP's wavenumbers agreed within about 5 cm⁻¹ (root mean square). So small a cell describes the lowest band poorly, and overstates a localised mode's participation ratio.", "columns": ["per cent of the modes", "their mean diffusivity in mm²/s", "per cent of the conductivity at 300 K", "their mean participation ratio at Γ", "per cent of the infrared intensity at Γ, by the Born charges of every cell"], "by_wavenumber_per_cm": {"0 to 100": [2.2, 1.288, 8.4, 0.08, 0.2], "100 to 200": [9.3, 0.761, 20.6, 0.34, 0.9], "200 to 300": [12.3, 0.685, 22.8, 0.46, 1.9], "300 to 400": [13.5, 0.614, 20.1, 0.48, 3.8], "400 to 500": [11.9, 0.495, 12.5, 0.46, 7.2], "500 to 600": [8.6, 0.406, 6.2, 0.42, 6.5], "600 to 700": [8.0, 0.333, 3.9, 0.35, 7.8], "700 to 800": [8.2, 0.2, 1.9, 0.26, 13.8], "800 to 900": [7.6, 0.201, 1.4, 0.21, 20.6], "900 to 1000": [7.5, 0.215, 1.1, 0.19, 19.1], "1000 to 1100": [6.5, 0.245, 0.8, 0.17, 11.9], "1100 to 1200": [3.7, 0.211, 0.3, 0.08, 5.1], "1200 to 1300": [0.7, 0.077, 0.0, 0.03, 1.1], "1300 to 1400": [0.1, 0.085, 0.0, 0.02, 0.3]}}, "dielectric_response": {"method": "Perturbation theory in r²SCAN+rVV10 by our DFT code, on a shifted 2×2×2 mesh, with the ions' part from the harmonic modes at Γ. One soft mode can dominate that part in a cell, so these are medians over every cell.", "known_error": "These weren't themselves checked against measurements. In 356 oxide cells both constants were a median 2% above those of a method in VASP, whose static constant erred by about 25% against measured oxides. That one was 1.6 to 1.8 times too high for five of nine films with much La or Zr, and only 0.4 to 0.6 of the four highest measured constants, those of Nb₂O₅, SrTa₂O₆, LaLuO₃ and a bismuth borate.", "electronic_dielectric_constant": 3.63, "static_dielectric_constant": 8.26, "mean_born_charges_e": {"Al": 2.77, "N": -2.36, "O": -2.02, "Si": 3.23, "Y": 3.69}}, "run_times": ["r²SCAN+rVV10 relaxation, perturbation theory with a field and Allen–Feldman sums in our DFT code, 6 runs (100 to 102 atoms): 361 to 397 s each on 16 vCPUs (AMD EPYC)."]}